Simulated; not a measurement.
{"formula": "Sm", "space_group": "R-3m", "property": "the elastic constants, and the bulk, shear and Young's moduli, in HSE06+D3", "method": {"name": "small strains in HSE06, starting from the crystal as relaxed in HSE06+D3", "program": "dft", "run_in": "HSE06+D3", "by_quantity": ["elastic constant C₁₁, elastic constant C₁₂, elastic constant C₁₃, elastic constant C₃₃, elastic constant C₄₄, elastic constant C₆₆, isotropic Poisson's ratio, isotropic shear modulus, isotropic Young's modulus: HSE06+D3; perhaps far from converged in the k-mesh"], "in_general": "The crystal is relaxed in HSE06, with D3 dispersion if its ground state is in HSE06+D3 or has layers, chains or molecules, and strained slightly along each independent direction, in its magnetic order. Each cell's atoms are relaxed on a coarse k-mesh, and r²SCAN's change of stress on a fine one corrects for that, except in magnetic, correlated or nearly gapless insulators. The moduli are Hill's means at 0 K. The DFT code relaxes the crystal and each strained cell's atoms, and gives the stresses. Our own scripts combine them and fit the constants.", "caveats": ["A hybrid's shear constants of a metal may be far from converged on this k-mesh, and any instability may be the mesh's. In one test in PBE0, C₁₁ − C₁₂ ran from −29 to +86 GPa over five meshes.", "Those differ slightly, which adds to the error of any difference between the runs, and can by itself fail a check.", "Our PAW files hold the 4f electrons of Sm in the core, as those of a trivalent ion, so its 4f moments and levels are left out unless a method treats that shell by name."]}, "caution": "Some of these results are doubtful; see the notes after them.", "structure": {"cell": {"a": 3.593, "c": 25.802}, "sites": [["Sm", "3a", 0, 0, 0], ["Sm", "6c", 0, 0, 0.2225]], "relaxed_in": "HSE06+D3", "starting_structure": "a measured one from the Crystallography Open Database"}, "values": {"bulk_modulus_in_HSE06+D3_in_GPa": 34, "shear_modulus_in_HSE06+D3_in_GPa": 26, "Young's_modulus_in_HSE06+D3_in_GPa": 61}, "notes_on_the_results": {"notes": ["The DFT code strained the relaxed crystal in HSE06+D3. Its largest moment is 0.19 μB. Its stresses are corrected for a coarse k-mesh by runs of r²SCAN+rVV10. r²SCAN has next to no gap there, so that correction is rough. In our tests on six metals, a third fewer k-points along each axis of the coarse mesh moved the bulk modulus by up to 1% and the shear modulus by up to 17%. None of the six had moments, and a magnet's moduli may move more.", "Elastic constants in GPa (atoms relaxed under strains of about 2%, x along a and y in the plane of a and b): C₁₁ = 72.3, C₁₂ = 18.4, C₁₃ = 11.6, C₃₃ = 77.6, C₄₄ = 22.0, C₁₄ = 4.2.", "A polycrystal, by Hill's mean: bulk modulus 33.9 GPa, shear modulus 25.6 GPa, Young's modulus 61.4 GPa, Poisson's ratio 0.20.", "Held at the hybrid's lattice and not its own, and with its atoms relaxed, r²SCAN+rVV10 gives a bulk modulus of 38.9 GPa and a shear modulus of 23.2 GPa."], "on_the_method": {"caveats": ["The DFT code strained the relaxed crystal in HSE06+D3. Its largest moment is 0.19 μB. Its stresses are corrected for a coarse k-mesh by runs of r²SCAN+rVV10.", "r²SCAN has next to no gap there, so that correction is rough. In our tests on six metals, a third fewer k-points along each axis of the coarse mesh moved the bulk modulus by up to 1% and the shear modulus by up to 17%."]}}, "run_times": {"this_calculation": ["r²SCAN+rVV10 relaxation in a fixed cell for the elastic constants, 10 runs (3 atoms, 21×21×21 k-mesh, spin-polarised): from 3.7 min (1 step) to 12 min (3 steps) on 16 vCPUs, summing to 79 min.", "HSE06+D3 relaxation in a fixed cell for the elastic constants, 5 runs (3 atoms, 432 k-points, spin-polarised): from 5.7 min to 24 min (both of those: 3 steps) on 16 vCPUs, summing to 82 min.", "r²SCAN+rVV10 single point for the elastic constants, 5 runs (3 atoms, 432 k-points, spin-polarised): 51 s to 2.6 min each on 4 vCPUs (AMD EPYC), summing to 8.9 min.", "r²SCAN+rVV10 single point for the elastic constants, 10 runs (3 atoms, 21×21×21 k-mesh, spin-polarised): 94 s to 11 min each on 16 vCPUs, summing to 56 min.", "HSE06+D3 single point for the elastic constants, unfinished (3 atoms, 675 k-points, spin-polarised): 5.0 h on 16 vCPUs (AMD EPYC).", "Together these used 138 vCPU-hours."]}}